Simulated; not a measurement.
{"formula": "KCuPd2F8", "space_group": "P-1", "property": "effective masses", "method": {"name": "r²SCAN without spin–orbit coupling or phonons, as the bare bands' conductivity masses, averaged over each edge's carriers at 300 K", "program": "The DFT code and BoltzTraP2 26.3.1"}, "notes": ["A carrier's mass is the harmonic mean over directions.", "The distance to the next band is the least at one k-point, among the states within 0.1 eV of the edge.", "The moments are held in their order, which a real crystal may have lost at 300 K. Another order, even of nearly the same energy, can halve or double a heavy mass.", "Values are capped at 50 mₑ. A heavier mass is only rough, and the interpolation's noise can make it far too light.", "The remaining notes are on the crystal's structure and ground state.", "r²SCAN can choose the wrong magnetic order, or give one to a crystal that really has none."], "caution": "Some of these results are doubtful; see the notes after them.", "values": {"electron_mass_mₑ": 9.2, "electron_masses_by_direction_mₑ": {"at 4° from [1−10]": 5.0, "at 6° from the normal to the ab plane": 12, "at 6° from [110]": 25}, "electron_density_of_states_mass_mₑ": 9.1, "effective_density_of_conduction_states_at_300_K_per_cm3": 6.9e+20, "distance_to_the_next_conduction_band_of_its_spin_eV": 0.52, "hole_mass_mₑ": 3.7, "hole_masses_by_direction_mₑ": {"along [1−10]": 1.3, "at 3° from [110]": 40, "normal to the ab plane": "over 50"}, "hole_density_of_states_mass_mₑ": 8.3, "effective_density_of_valence_states_at_300_K_per_cm3": 6e+20, "distance_to_the_next_valence_band_of_its_spin_eV": 0.43}, "structure": {"cell": {"a": 4.971, "b": 5.208, "c": 6.813, "alpha": 83.76, "beta": 90.52, "gamma": 84.35}, "sites": [["K", "1a", 0, 0, 0], ["Cu", "1b", 0, 0, 0.5], ["Pd", "2i", 0.4662, 0.4583, 0.2974], ["F", "2i", 0.1482, 0.7005, 0.3123], ["F", "2i", 0.1948, 0.7781, 0.7109], ["F", "2i", 0.3049, 0.1887, 0.4707], ["F", "2i", 0.3954, 0.2972, 0.8996]], "relaxed_in": "r²SCAN", "starting_structure": "a calculated one from the Alexandria database"}, "ground_state": {"method": "r²SCAN", "program": "dft", "energy_above_hull_meV_per_atom": 89, "magnetic_order": "antiferromagnetic"}, "notes_on_the_results": {"notes": ["Holes: 1.29 mₑ along [1−10], 39.5 at 3° from [110] and 540 normal to the ab plane, with a harmonic mean of 3.74. Their density-of-states mass, with all bands and valleys, is 8.31 mₑ. At the edge's own wavevector, the next band of its spin lies 0.54 eV lower. Among the states within 0.1 eV of the edge, that vertical distance falls to about 0.43 eV.", "The gap of these bands, 0.36 eV, is well under HSE06's, 1.93, but HSE06 can overstate the gaps of such compounds, so either may be the nearer.", "The magnetic cell is twice as large as the crystal's primitive cell. That folds the bands, so the next band can be the same one, brought from another wavevector.", "The remaining notes are on the crystal's structure and ground state.", "Without a U, the gap in r²SCAN of a compound with moments on an open d shell can be several times too narrow."], "on_the_method": {"known_error": "We have no test on magnets or on bands as narrow as its electrons' and holes', whose masses depend strongly on the functional, and whose real carriers often hop as small polarons."}}, "run_times": {"this_property": ["r²SCAN single point with band energies, 6 runs (24 atoms, 270 k-points, spin-polarised): from 98 s (bands at 76 k-points) to 5.7 min (bands at 320 k-points) on 16 vCPUs (Intel Xeon), summing to 19 min.", "BoltzTraP2, band interpolation and Boltzmann transport (24 atoms, 6 bands, 601 irreducible k-points): 5 s on 4 vCPUs (AMD EPYC).", "Together these used 5.0 vCPU-hours."]}}